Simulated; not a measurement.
{"formula": "YAg2Ga2", "space_group": "I4/mmm", "property": "optical response and colour of a metal", "method": {"name": "r²SCAN", "program": "dft", "known_error": "In our tests on 21 metals, its reflectance near 633 nm missed the measured one by 4 percentage points in the median, but by 19 to 28 in copper, TiN and AuAl₂, and in an earlier test by 38 in VN."}, "notes": ["The spectrum is that of independent particles, without local fields or spin–orbit coupling. The free electrons' damping isn't calculated, but taken as 0.1 eV. The transitions between bands are smeared by 0.1 eV, and their lifetimes, which would smooth peaks and dips, are left out.", "A reflectance is a flat surface's at normal incidence, and the colour is that of its mirror reflection in daylight. They and ε are means over polarisations. The film is free-standing and has that mean ε, and the sunlight is AM1.5G. The sphere is far smaller than the wavelength, and a value for a range is a mean over photon energy.", "r²SCAN puts the filled d bands of Ag too high, so any transitions from them begin too low, in a true metal by some tenths of an eV.", "The lowest plasmon is taken as the first energy at which ε₁ rises through zero with an ε₂ under 2, or under 5 if that zero is sharp. The strongest peak of energy loss can lie far higher. Over 8 eV ε₁ often grazes zero, so the plasmon can be many eV wide, and another zero could have counted. Its energy hasn't been tested against measurement."], "values": {"unscreened_plasma_energy_of_free_electrons_eV": 6.05, "least_unscreened_plasma_energy_over_polarisations_eV": 5.49, "polarisation_of_plasmon_and_onset": "along c", "lowest_plasmon_eV": 12.18, "interband_onset_eV": null, "reflectance_percent": {"450 nm": 42, "550 nm": 47, "633 nm": 63, "650 nm": 64}, "permittivity_at_633_nm": {"ε1": -7.2, "ε2": 9.4}, "interband_ε2": {"0.5 eV": 44, "0.75 eV": 30, "1 eV": 30, "1.25 eV": 14, "1.5 eV": 12, "2 eV": 8.4, "3 eV": 8.0, "5 eV": 11}, "plasmonic_quality_−ε1/ε2_at_633_nm": 0.77, "colour_CIELAB": {"L*": 76, "a*": 9, "b*": 8, "C*": 12}, "sunlight_absorbed_by_an_opaque_piece_percent": 35, "daylight_through_a_10_nm_film_percent": 44, "width_of_hyperbolic_range_eV": 0.0, "absorption_of_a_small_sphere_in_water_um2_per_um3": {"400 to 700 nm": 27, "700 to 1350 nm": 5.1}, "mean_interband_ε2_from_800_to_2500_nm": 24}, "structure": {"cell": {"a": 4.258, "c": 10.782}, "sites": [["Y", "2a", 0, 0, 0], ["Ag", "4d", 0, 0.5, 0.25], ["Ga", "4e", 0, 0, 0.389]], "relaxed_in": "r²SCAN", "starting_structure": "a calculated one from the Open Quantum Materials Database"}, "ground_state": {"method": "r²SCAN", "program": "dft", "energy_above_hull_meV_per_atom": 67, "magnetic_order": "none"}, "notes_on_the_results": {"notes": ["The free electrons' plasma energy is 6.05 eV (5.5 across c and 7.0 along c). The plasmon is given for light polarised along c, where the crystal conducts best. That polarisation's ε₁ first rises through zero at 3.56 eV, but with an ε₂ of 6.8 that is too damped to count as a plasmon. The lowest zero that is sharp, or has little loss, is the plasmon at 12.18 eV.", "Up to 8 eV, the mean ε₂ of the transitions between bands has a local peak of 12 at 4.9 eV. For light polarised along c, the ε₂ of the transitions between bands is already over 1 at 0.3 eV, the lowest energy that is looked at, so no onset is given. A clear window, in which it stays under 1 just above the plasmon, is looked for only where the plasmon lies under 5 eV.", "At 633 nm, by axis, ε is −5.9 + 11i across c and −9.9 + 6.2i along c. Depending on the polarisation, it reflects 58% across c and 74% along c, a contrast of 16 points.", "The absorption of a small sphere of it in water has no strong, clear peak between 0.5 and 5 eV. The sphere's plasmon needs ε₁ near −3.5 and a small ε₂.", "From 2.74 eV to 3.55 eV, ε₁ is negative for one polarisation and positive for another, and that is the widest of several such stretches. But to count as hyperbolic it has to be larger in size than ε₂ in both, and no such range is 0.05 eV wide. Within that stretch it comes nearest at 3.18 eV, where ε is 1.6 + 8.3i across c and −1.4 + 6.8i along c."]}, "run_times": {"this_property": ["r²SCAN single point with independent-particle optics (5 atoms, 576 k-points, 73 bands, k·p interpolation between the k-points): 37 s on 4 vCPUs (AMD EPYC)."]}}